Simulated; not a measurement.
{"formula": "LaInO3", "space_group": "Pnma", "property": "point defect", "of": {"defect": "F on O's site", "site": ["O", "4c", 0.4552, 0.25, 0.6129]}, "method": {"name": "r²SCAN supercell at one k-point, searched from several starting structures in PBEsol, corrected for its size, and set against HSE06's band edges", "program": "VASP 6.6.1, with our DFT code for the band edges and the permittivity, and pydefect 0.10.1 for the correction", "known_error": "Twenty donors' levels were 0.15 eV from measured ones on average, but the seven deeper than 0.1 eV were 0.4 off and the worst 1.4; formation energies were 0.5 eV off for Schottky and Frenkel pairs, nearly all in halides, and a like calculation of neutral oxygen vacancies was 0.8 eV off."}, "notes": ["The remaining notes are on the crystal's structure and ground state.", "The gap in r²SCAN is typically 20 to 30% too narrow, by our tests."], "caution": "Some of these results are doubtful; see the notes after them.", "values": {"host_band_gap_eV": 4.3, "stable_charges": [1, 0], "transition_levels": [{"charges": "+1/0", "above_valence_band_eV": 4.29, "below_conduction_band_eV": 0.01, "kind": "shallow donor"}], "formation_energy_with_fermi_level_at_valence_band_top_eV": {"+1": -2.12, "0": 2.18, "-1": 6.57}, "formation_energy_with_fermi_level_in_mid_gap_eV": 0.03, "growth_for_these_energies": {"favours_the_defect": "most", "chemical_potentials_from_elements_at_0_K_eV": {"F": -4.64, "O": -3.07}, "in_equilibrium_with": ["solid InO from Alexandria", "solid LaOF from the Materials Project"]}}, "structure": {"cell": {"a": 5.95, "b": 8.251, "c": 5.735}, "sites": [["La", "4c", 0.0533, 0.25, 0.4845], ["In", "4a", 0, 0, 0], ["O", "4c", 0.4552, 0.25, 0.6129], ["O", "8d", 0.1983, 0.5597, 0.696]], "relaxed_in": "r²SCAN", "starting_structure": "a measured one from the Crystallography Open Database"}, "ground_state": {"method": "r²SCAN", "program": "our DFT code", "energy_above_hull_meV_per_atom": 0, "magnetic_order": "none"}, "notes_on_the_results": {"notes": ["Charges from +1 to −1 were calculated, in a supercell of 80 atoms whose images lie 11.5 Å apart. There, at one mean-value k-point, away from Γ, VASP relaxed ten defect structures with PBEsol, and then, with r²SCAN, the best at each charge that the defect held. A relaxation stops, often at its first step in the second functional, once it is predicted to gain under 4 meV more in the first or 8 meV in the second, and that gain is counted. One that runs out of steps may have up to 50 meV left. The size correction (after Kumagai and Oba) uses a static permittivity of 22 to 28 by axis. Of two sites it is on the one that is lowest at a charge of +1, by 0.03 eV in PBEsol. Its other charges were started only there, and on another site its levels may differ.", "Aligned by the mean electrostatic potential, HSE06's valence-band top lies 0.64 eV below r²SCAN's, and its conduction-band bottom 0.16 eV above r²SCAN's, whose gap is 3.51 eV with the supercell's settings. Unless it is said below, a deep level stays put while those edges move, so its depth changes by that edge's shift.", "The level (+1/0) is shallow: no deeper state of its electron was found by a search that began in PBEsol, and a hydrogen-like model with a calculated band mass of 0.47 free-electron masses binds it by roughly 0.011 eV. No negative state was found to be stable in the gap (though the crossing (+1/−1) lies only 0.04 eV inside the conduction band).", "At a charge of +1, it has 2 In at 2.30 Å and 2 La at 2.50 to 2.62 Å, where O had 2 In at 2.18 Å and 2 La at 2.38 to 2.50 Å.", "At a charge of −1 it or the atoms near it can rearrange, but the best such structure that was found misses being stable by 0.09 eV where it comes nearest: it has 1 In at 2.23 Å, 2 La at 2.33 to 2.46 Å and 2 O at 2.46 to 2.62 Å, where O had 2 In at 2.18 Å and 2 La at 2.38 to 2.50 Å (of which 1 In is now 2.92 Å away), and lies 1.2 Å off the site.", "At a charge of −1 the extra electrons spread widely from each of the search's usual starting structures that settled in PBEsol, whose conduction band lies too low. So four distorted starting structures were relaxed again at a k-point where that band lies 0.55 eV higher. The lowest structure that kept those electrons localised was relaxed in r²SCAN at the usual k-point, and kept them there too.", "F₂ and O₂ are taken as no richer than at 1000 K and 1 bar, and all else is at 0 K. With the Fermi level less than 2.12 eV above the valence-band top its energy is below zero, so it would form until it had pushed the Fermi level back.", "Only the nearest neighbours are listed, so longer bonds may be left out. HSE06 often makes so wide a gap too narrow, by a few tenths of an eV or, in the widest, by over 2 eV, so levels may lie further from one edge or both than is given, and one just inside the true gap may be missed. The edges' error also passes into the formation energies of charged states, and of those with a shallow or localised carrier.", "The remaining notes are on the crystal's structure and ground state.", "Only estimates put some other structures of this formula higher, so one may still be lower. They rest partly on a stored DFT result in our DFT code's r²SCAN, and partly on structures that a learned potential relaxed, and DFT didn't."]}, "run_times": {"this_property": ["Our DFT code, r²SCAN single point (20 atoms, 36 k-points): 11 s on 4 vCPUs (Intel Xeon 6975P-C).", "Our DFT code, HSE06 single point with band energies (20 atoms, 24 k-points, bands at 2 k-points): 52 s on 16 vCPUs (AMD EPYC).", "Our DFT code, r²SCAN single point with band energies (20 atoms, 64 k-points, bands at 4 k-points): 9 s on 4 vCPUs (AMD EPYC 9R45).", "Our DFT code, r²SCAN DFPT Γ-point phonons, permittivity and Born charges with their ground state (20 atoms, 36 k-points, further k-points of its own for the field's response): 1.9 min on 4 vCPUs (AMD EPYC 9R45).", "pydefect, finite-size charge corrections, 13 runs: 2 to 3 s each on 4 vCPUs, summing to 32 s.", "Its runs, timed or not, include those on the perfect crystal, and any on an element, but not those behind its hull of competing phases."]}}